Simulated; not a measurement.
{"formula": "Mg(VO)2(PO4)2", "space_group": "C2/m", "property": "refractive index and optical absorption", "method": {"name": "r²SCAN+U by independent particles, moved to HSE06's gap, without excitons, local fields, phonons or spin–orbit coupling", "program": "dft", "known_error": "We have no test on magnets, and in our tests on 54 other crystals with direct gaps over 1.2 eV, it missed the refractive index measured below the gap by 3% on average."}, "notes": ["In a magnet one shift for all transitions is crude, and those within an ion's own shell, which colour many such crystals, are missing.", "The onsets share the error of HSE06's gap. In our tests on seven magnetic oxides of Ti or V, HSE06's gap was 0.9 to 2.2 eV wider than the measured one.", "The remaining notes are on the crystal's structure and ground state.", "r²SCAN+U can choose the wrong magnetic order, or give one to a crystal that really has none.", "A U can give moments to a compound with one d electron that really has none, as it does the metal SrVO₃, and VO₂, whose ions really pair."], "caution": "Some of these results are doubtful; see the notes after them.", "structure": {"cell": {"a": 8.989, "b": 8.792, "c": 4.648, "beta": 94.94}, "sites": [["Mg", "2a", 0, 0, 0], ["V", "4i", 0.2472, 0, 0.5855], ["P", "4h", 0, 0.2523, 0.5], ["O", "4i", 0.2053, 0, 0.2416], ["O", "8j", 0.0926, 0.147, 0.7179], ["O", "8j", 0.1038, 0.3459, 0.3293]], "relaxed_in": "r²SCAN+U (U = 1 eV on V)", "starting_structure": "a calculated one from the Materials Project"}, "values": {"refractive_index_at_long_wavelengths": 1.75, "electronic_permittivity": 3.05, "refractive_index_at_589_nm": 1.77, "refractive_index_at_589_nm_by_polarisation": {"along b": 1.72, "at 21° from a": 1.74, "at 26° from c": 1.85}, "birefringence_at_long_wavelengths": 0.126, "birefringence_at_589_nm": 0.133, "abbe_number": 42, "onset_of_direct_absorption_at_1_per_μm_eV": 3.82, "onset_above_band_gap_eV": 0.09, "onset_of_direct_absorption_at_10_per_μm_eV": 6.59, "direct_absorption_at_589_nm_per_μm": 0, "efficiency_of_an_ideal_solar_cell_0.5_μm_thick_by_direct_absorption_percent": 0.2}, "ground_state": {"method": "r²SCAN+U", "program": "dft", "energy_above_hull_meV_per_atom": 33, "magnetic_order": "antiferromagnetic"}, "notes_on_the_results": {"notes": ["Every transition is moved up by 1.71 eV, which makes the least direct gap 3.78 eV, as in HSE06. The band gap in HSE06 is 3.73 eV, and without phonons nothing is absorbed between the two.", "The transition across r²SCAN+U's least direct gap is forbidden or nearly so: its Kane energy 2|p|²/m is under 0.01 eV. No transition at that point up to 3.0 eV higher has a mean Kane energy of 1 eV.", "Some polarisation reaches 1 per μm at 3.78 eV, but from 4.27 to 5.06 eV none does, and only at 5.46 eV do they all. The first polarisation lies perpendicular to the bc plane and the last perpendicular to the ab plane, 83° apart. In between, the strongest absorption falls back to 0.00 per μm, at 4.43 eV.", "Up to 11 eV, the mean ε₂, smoothed by 0.1 eV, has a peak of 4.2 at 7.7 eV.", "A weaker band lies below the main absorption, and the onset at 1 per μm may be either's.", "The remaining notes are on the crystal's structure and ground state.", "The crystal lies 33 meV per atom above another structure of this formula, one built by analogy with a form of NiV₂P₂O₁₀, in space group P2_1/c."]}, "run_times": {"this_property": ["HSE06 single point with band energies (30 atoms, 20 k-points, bands at 9 k-points, spin-polarised): 43 s on 16 vCPUs (AMD EPYC).", "r²SCAN+U single point with independent-particle optics (30 atoms, 108 k-points, 209 bands, k·p interpolation between the k-points, spin-polarised): 82 s on 16 vCPUs (AMD EPYC).", "r²SCAN+U single point with independent-particle optics (30 atoms, 108 k-points, 1 k-point for the optics, 62 empty bands, spin-polarised): 42 s on 16 vCPUs (AMD EPYC).", "Together these used 45 vCPU-minutes."]}}